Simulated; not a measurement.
{"formula": "V5Cr4Ir", "space_group": "P4/mmm", "property": "optical response and colour of a metal", "method": {"name": "r²SCAN", "program": "dft", "known_error": "In our tests on 21 metals, its reflectance near 633 nm missed the measured one by 4 percentage points in the median, but by 19 to 28 in copper, TiN and AuAl₂, and in an earlier test by 38 in VN."}, "notes": ["The spectrum is that of independent particles, without local fields or spin–orbit coupling. The free electrons' damping isn't calculated, but taken as 0.1 eV. The transitions between bands are smeared by 0.1 eV, and their lifetimes, which would smooth peaks and dips, are left out.", "A reflectance is a flat surface's at normal incidence, and the colour is that of its mirror reflection in daylight. They and ε are means over polarisations. The film is free-standing and has that mean ε, and the sunlight is AM1.5G. The sphere is far smaller than the wavelength, and a value for a range is a mean over photon energy.", "These are the figures of the magnetic order that is given, and can change much with that order. The plasma energy and colour can be far off if the moments are false.", "The lowest plasmon is taken as the first energy at which ε₁ rises through zero with an ε₂ under 2, or under 5 if that zero is sharp. The strongest peak of energy loss can lie far higher. Over 8 eV ε₁ often grazes zero, so the plasmon can be many eV wide, and another zero could have counted. Its energy hasn't been tested against measurement.", "The remaining notes are on the crystal's structure and ground state.", "r²SCAN puts the magnetic metals Cr, Fe and Co too low in energy beside many of their compounds, so one that has been made can seem unstable, most of all where that element is among its competing phases.", "r²SCAN can give a metal moments that are too large, or that the real one lacks, and can choose the wrong order."], "structure": {"cell": {"a": 2.943, "c": 14.824}, "sites": [["V", "1a", 0, 0, 0], ["V", "2g", 0, 0, 0.198], ["V", "2g", 0, 0, 0.391], ["Cr", "2h", 0.5, 0.5, 0.0992], ["Cr", "2h", 0.5, 0.5, 0.298], ["Ir", "1d", 0.5, 0.5, 0.5]], "relaxed_in": "r²SCAN", "starting_structure": "a calculated one from the Alexandria database"}, "values": {"unscreened_plasma_energy_of_free_electrons_eV": 4.13, "least_unscreened_plasma_energy_over_polarisations_eV": 3.11, "polarisation_of_plasmon_and_onset": "across c", "lowest_plasmon_eV": 10.67, "interband_onset_eV": null, "reflectance_percent": {"450 nm": 59, "550 nm": 57, "633 nm": 56, "650 nm": 56}, "permittivity_at_633_nm": {"ε1": 15, "ε2": 31}, "interband_ε2": {"0.5 eV": 73, "0.75 eV": 42, "1 eV": 31, "1.25 eV": 27, "1.5 eV": 25, "2 eV": 32, "3 eV": 31, "5 eV": 9.7}, "colour_CIELAB": {"L*": 80, "a*": 0, "b*": -2, "C*": 2}, "sunlight_absorbed_by_an_opaque_piece_percent": 41, "daylight_through_a_10_nm_film_percent": 13, "width_of_hyperbolic_range_eV": 0.0, "absorption_of_a_small_sphere_in_water_um2_per_um3": {"400 to 700 nm": 7.3, "700 to 1350 nm": 4.2}, "mean_interband_ε2_from_800_to_2500_nm": 36}, "ground_state": {"method": "r²SCAN", "program": "dft", "energy_above_hull_meV_per_atom": 102, "magnetic_order": "ferrimagnetic"}, "notes_on_the_results": {"notes": ["The free electrons' plasma energy is 4.13 eV (4.6 across c and 3.1 along c). The plasmon is given for light polarised across c, where the crystal conducts best. That polarisation's ε₁ first rises through zero at 0.95 eV, but with an ε₂ of 34 that is too damped to count as a plasmon. The lowest zero that is sharp, or has little loss, is the plasmon at 10.67 eV.", "Up to 8 eV, the mean ε₂ of the transitions between bands has a local peak of 33 at 2.5 eV. For light polarised across c, the ε₂ of the transitions between bands is already over 1 at 0.3 eV, the lowest energy that is looked at, so no onset is given. A clear window, in which it stays under 1 just above the plasmon, is looked for only where the plasmon lies under 5 eV.", "At 633 nm, depending on the polarisation, it reflects 57% across c and 54% along c, a contrast of 3 points.", "The absorption of a small sphere of it in water has no strong, clear peak between 0.5 and 5 eV, but rises to 35 μm² per μm³ by 5 eV. The sphere's plasmon needs ε₁ near −3.5 and a small ε₂.", "From 3.00 eV to 3.34 eV, ε₁ is negative for one polarisation and positive for another, and that is the widest of several such stretches. But to count as hyperbolic it has to be larger in size than ε₂ in both, and no such range is 0.05 eV wide. Within that stretch it comes nearest at 3.25 eV, where ε is −2.1 + 30i across c and 2.3 + 31i along c."]}, "run_times": {"this_property": ["r²SCAN single point with independent-particle optics (10 atoms, 676 k-points, 338-point k-mesh for the optics, 162 bands, k·p interpolation between the k-points, spin-polarised): 7.4 min on 4 vCPUs (Intel Xeon)."]}}